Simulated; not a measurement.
{"formula": "Au2InSn", "space_group": "Pm", "property": "Bader charges", "method": {"name": "r²SCAN, with Bader's analysis of the density", "program": "our DFT code", "known_error": "In our tests on over 100 crystals, our DFT code's and VASP's mean charges of an element differed by 0.01 e in the median, and by about 0.3 e at most, in perchlorates, where our DFT code's match a calculation with all the electrons."}, "notes": ["A Bader charge is not an oxidation state: in a salt it's usually smaller, and in an alloy it also counts how the atoms share the space.", "Our own script averages the atoms' charges, and gives any maximum of the density on a bond between two like atoms of a non-metal or metalloid to those atoms.", "Electrons between the atoms, as in an electride, count as an atom's unless the density has a maximum there.", "The values leave out spin–orbit coupling."], "caution": "The crystal's structure or ground state is in some doubt; see the notes after the results.", "structure": {"cell": {"a": 4.165, "b": 3.869, "c": 5.579, "beta": 104.6}, "sites": [["Au", "1a", 0, 0, 0], ["Au", "1b", 0.3319, 0.5, 0.3789], ["In", "1a", 0.8507, 0, 0.4803], ["Sn", "1b", 0.4848, 0.5, 0.8975]], "relaxed_in": "r²SCAN", "starting_structure": "a calculated one from the Alexandria database"}, "values": {"mean_charges_e": {"Au": -0.74, "In": 0.75, "Sn": 0.73}, "mean_basin_volumes_Å3": {"Au": 23.8, "In": 19.0, "Sn": 20.5}}, "ground_state": {"method": "r²SCAN", "program": "our DFT code", "energy_above_hull_meV_per_atom": 29, "magnetic_order": "none"}, "notes_on_the_results": {"notes": ["The remaining notes are on the crystal's structure and ground state.", "The crystal's relaxation moved far from the starting structure.", "The crystal lies 29 meV per atom above another structure of this formula, one from Alexandria in space group P2_1/m."]}, "run_times": {"this_property": ["Our DFT code, r²SCAN single point with Bader charges (4 atoms, 2,304 k-points): 35 s on 16 vCPUs (Intel Xeon)."]}}